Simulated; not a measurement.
{"formula": "TlRhF5", "space_group": "C2/c", "property": "effective masses", "method": {"name": "r²SCAN without spin–orbit coupling or phonons, as the bare bands' conductivity masses, averaged over each edge's carriers at 300 K", "program": "The DFT code and BoltzTraP2 26.3.1"}, "notes": ["A carrier's mass is the harmonic mean over directions.", "The distance to the next band is the least at one k-point, among the states within 0.1 eV of the edge.", "Spin–orbit coupling on its heavy atoms can change the masses markedly.", "The moments are held in their order, which a real crystal may have lost at 300 K. Another order, even of nearly the same energy, can halve or double a heavy mass.", "Values are capped at 50 mₑ. A heavier mass is only rough, and the interpolation's noise can make it far too light.", "The remaining notes are on the crystal's structure and ground state.", "The magnetic orders were compared without spin–orbit coupling, which is strong on Rh, and can change which is lowest.", "r²SCAN can choose the wrong magnetic order, or give one to a crystal that really has none."], "caution": "Some of these results are doubtful; see the notes after them.", "values": {"electron_mass_mₑ": 35, "electron_masses_by_direction_mₑ": {"along [101]": 20, "along b": 35, "at 13° from [10−1]": "over 50"}, "electron_density_of_states_mass_mₑ": 21, "effective_density_of_conduction_states_at_300_K_per_cm3": 2.4e+21, "distance_to_the_next_conduction_band_of_its_spin_eV": 0.0, "hole_mass_mₑ": 10, "hole_masses_by_direction_mₑ": {"along c": 3.6, "along b": "over 50", "normal to the bc plane": "over 50"}, "hole_density_of_states_mass_mₑ": 19, "effective_density_of_valence_states_at_300_K_per_cm3": 2e+21, "distance_to_the_next_valence_band_of_its_spin_eV": 0.0}, "structure": {"cell": {"a": 9.399, "b": 7.408, "c": 7.462, "beta": 112.45}, "sites": [["Tl", "4e", 0, 0.4831, 0.25], ["Rh", "4a", 0, 0, 0], ["F", "4e", 0, 0.0926, 0.25], ["F", "8f", 0.0807, 0.2302, 0.9777], ["F", "8f", 0.2009, 0.0936, 0.6262]], "relaxed_in": "r²SCAN", "starting_structure": "a calculated one from the Alexandria database"}, "ground_state": {"method": "r²SCAN", "program": "dft", "energy_above_hull_meV_per_atom": 95, "magnetic_order": "antiferromagnetic"}, "notes_on_the_results": {"notes": ["Electrons: 20.0 mₑ along [101], 34.9 along b and 170 at 13° from [10−1], with a harmonic mean of 35.5. Their density-of-states mass, with all bands and valleys, is 20.7 mₑ. At the edge's own wavevector, the next band of its spin lies 0.05 eV higher. Among the states within 0.1 eV of the edge, that vertical distance falls to zero.", "Holes: 3.63 mₑ along c, 72 along b and 95 normal to the bc plane, with a harmonic mean of 10.0. Their density-of-states mass, with all bands and valleys, is 18.7 mₑ. Two bands of one spin meet at the edge, to within 5 meV.", "The gap of these bands, 0.75 eV, is well under HSE06's, 1.74, so their edges may be other states than the real ones, or have other shapes.", "The magnetic cell is twice as large as the crystal's primitive cell. That folds the bands, so the next band can be the same one, brought from another wavevector.", "The remaining notes are on the crystal's structure and ground state.", "Without a U, the gap in r²SCAN of a compound with moments on an open d shell can be several times too narrow."], "on_the_method": {"known_error": "We have no test on magnets or on bands as narrow as its electrons' and holes', whose masses depend strongly on the functional, and whose real carriers often hop as small polarons."}}, "run_times": {"this_property": ["r²SCAN single point with band energies, 5 runs (28 atoms, 90 k-points, spin-polarised): from 13 s (bands at 21 k-points) to 2.5 min (bands at 320 k-points) on 16 vCPUs, summing to 4.7 min.", "BoltzTraP2, band interpolation and Boltzmann transport (28 atoms, 20 bands, 291 irreducible k-points): 6 s on 4 vCPUs (Intel Xeon).", "Together these used 75 vCPU-minutes."]}}